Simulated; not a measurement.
{"formula": "HfFe4Zn8", "space_group": "I4/mmm", "property": "magnetic ground state among collinear orders", "method": {"name": "r²SCAN", "program": "dft", "known_error": "On metals of V to Ni other than oxides and halides in our tests, it told rightly whether a magnet has a net moment or is an antiferromagnet in 82 of 96, made strong magnets' net moments 14% too large on average, and gave moments to 13 of 22 that have no magnetic order. Its competing phases and elements may have used any of our builds. Put on one zero, their energies agreed within 0.13 meV per atom in nine of ten, but about one magnetic run in fifty ended in another state."}, "notes": ["The moments are spins alone, and a site's is that within a sphere whose radius is about 0.4 of its atom's shortest bond.", "The values with spin–orbit coupling rest on a further run, with no atom moved and the spins started along c. All the others leave it out.", "r²SCAN puts the magnetic metals Cr, Fe and Co too low in energy beside many of their compounds, so one that has been made can seem unstable, most of all where that element is among its competing phases.", "Plain r²SCAN's moments in the antiferromagnetic metals that we tested were about right where the measured ones are large, but 1 to 2 μB too high where those are about 2 μB or less. Plain r²SCAN also gives moments, small or large, to many metals that have no magnetic order."], "caution": "Some of these results are doubtful; see the notes after them.", "values": {"magnetic_order": "antiferromagnetic", "kind_of_order_is_decided_in_this_method": true, "net_moment_μB_per_formula_unit": 0.0, "site_moments_μB": {"Fe": [2.65, -2.65]}, "with_spin_orbit": {"sizes_of_spin_moments_μB": {"Fe": 2.65}}, "without_it_on_the_same_k_points": {"sizes_of_spin_moments_μB": {"Fe": 2.66}}, "list_of_orders": [{"order": "the ground state's order (spins opposed in none of the Fe–Fe pairs at 2.47 Å, all at 4.29 Å and 4/5 at 4.95 Å)", "energy_meV_per_magnetic_atom": -57}, {"order": "spins opposed in none of the Fe–Fe pairs at 2.47 Å, half at 4.29 Å and 2/5 at 4.95 Å", "energy_meV_per_magnetic_atom": -53}, {"order": "parallel spins", "energy_meV_per_magnetic_atom": 0}, {"order": "spins opposed in half of the Fe–Fe pairs at 2.47 Å, half at 4.29 Å and 3/5 at 4.95 Å", "energy_meV_per_magnetic_atom": 46}, {"order": "spins opposed in all of the Fe–Fe pairs at 2.47 Å, none at 4.29 Å and 4/5 at 4.95 Å", "energy_meV_per_magnetic_atom": 195}]}, "structure": {"cell": {"a": 8.526, "c": 5.008}, "sites": [["Hf", "2a", 0, 0, 0], ["Fe", "8f", 0.25, 0.25, 0.25], ["Zn", "8i", 0.3394, 0, 0], ["Zn", "8j", 0.2827, 0.5, 0]], "relaxed_in": "r²SCAN", "starting_structure": "a guess, made by putting other elements into a known structure and scaling its cell"}, "ground_state": {"method": "r²SCAN", "program": "dft", "energy_above_hull_meV_per_atom": 93}, "notes_on_the_results": {"notes": ["By their coarse meshes of k-points, the list's energies can be several meV off.", "Spins are parallel out to 2.50 Å, and opposed in all of the Fe–Fe pairs at 4.26 Å and in all at 4.94 Å. The spins form alternating (110) layers, 3.0 Å apart.", "This is the lowest state found from ten collinear starts. The list's distances and energies, per Fe, are from rougher runs with fewer k-points, on the structure relaxed from parallel spins. With the two compared states relaxed and with the full k-points, this state lies 64 meV per Fe below parallel spins. The list leaves out further states, from +75 up."]}}